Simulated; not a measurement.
{"formula": "Cd2SnGeP4", "space_group": "I-4", "property": "Pockels effect", "method": {"name": "r²SCAN perturbation theory for χ⁽²⁾, the Raman tensors, the Born charges and the vibrations at Γ, in a clamped cell at 0 K and at low optical frequency", "program": "The DFT code, with our own scripts for combining those by Veithen, Gonze and Ghosez's formula", "known_error": "In our tests on three crystals whose gaps in r²SCAN are under 1.5 eV, CdSe's r was 0.9 times the measured one, GaAs's 1.4 times, and CuCl's had the wrong sign."}, "notes": ["r is in Voigt's notation, with x, y and z along a, b and c. Symmetry gives the entries that aren't listed, and all change sign in the inverted crystal.", "Each largest value is over all polarisations of the light and directions of the field. The field's sense, which isn't given, is the one that makes r positive, and its parts' signs follow that.", "A field E changes the refractive index n by −n³rE/2.", "The values leave out spin–orbit coupling."], "caution": "Some of these results are doubtful; see the notes after them.", "structure": {"cell": {"a": 5.844, "c": 11.229}, "sites": [["Cd", "2a", 0, 0, 0], ["Cd", "2c", 0, 0.5, 0.25], ["Sn", "2b", 0, 0, 0.5], ["Ge", "2d", 0, 0.5, 0.75], ["P", "8g", 0.2293, 0.2649, 0.6309]], "relaxed_in": "r²SCAN", "starting_structure": "a calculated one from the Open Quantum Materials Database"}, "values": {"largest_r_pm_per_V": 4.69, "largest_n3r_pm_per_V": 167, "largest_n3r_over_the_permittivity_along_the_field_pm_per_V": 12.3, "of_the_largest_r": {"light_polarised": "at θ = 55° from z and φ = −42° from x", "field": "at θ = 54° from z and φ = −41° from x", "electrons_part_pm_per_V": 5.17, "ions_part_pm_per_V": -0.48, "clamped_permittivity_along_the_field": 13.5, "vibrations_that_give_most": [{"frequency_cm-1": 320, "part_pm_per_V": -0.17, "kinetic_energy": "78% on P and 13% on Sn"}, {"frequency_cm-1": 356, "part_pm_per_V": -0.15, "kinetic_energy": "78% on P and 20% on Ge"}, {"frequency_cm-1": 278, "part_pm_per_V": 0.12, "kinetic_energy": "86% on P and 13% on Cd"}]}, "r_pm_per_V": {"r63": -4.09, "r41": -4.0, "r51": 0.54, "r13": 0.49}, "electrons_parts_pm_per_V": {"r63": -4.51, "r41": -4.41, "r51": 0.56, "r13": 0.57}, "ions_parts_pm_per_V": {"r63": 0.42, "r41": 0.4, "r51": -0.02, "r13": -0.08}, "refractive_indices_for_light_polarised": {"across c": 3.273, "along c": 3.312}}, "ground_state": {"method": "r²SCAN", "program": "dft", "energy_above_hull_meV_per_atom": 4, "magnetic_order": "none"}, "notes_on_the_results": {"notes": ["The electrons' response keeps r²SCAN's own gap, which is about 1.0 eV on its k-mesh, though a mesh can miss the band edges. The cell is clamped, as above its acoustic resonances, so the part that a piezoelectric strain adds is left out.", "The product n³r is largest for about the same light and field as r.", "The ratio of n³r to the clamped permittivity along the field is largest for about the same light and field as r.", "The k-points, the basis and the real-space grids leave an error of up to about 9% of the largest entry of χ⁽²⁾ or of the Raman tensors. That is the program's own bound, whose part from the k-points was 2 to 25 times the true error in our tests.", "The remaining notes are on the crystal's structure and ground state.", "At its size, the gap in r²SCAN is typically 20 to 40% too narrow, by our tests, and can be under half the real one."]}, "run_times": {"this_property": ["r²SCAN DFPT Raman tensors and χ⁽²⁾ with their ground state (8 atoms, 4×4×4 k-mesh, 1,200-point k-mesh for the field's response in a reduced basis): 1.7 h on 16 vCPUs (AMD EPYC).", "r²SCAN DFPT Γ-point phonons, permittivity and Born charges with their ground state (8 atoms, 128 k-points, 1,152-point k-mesh for the field's response in a reduced basis): 7.2 min on 16 vCPUs (AMD EPYC).", "Together these used 29 vCPU-hours."]}}